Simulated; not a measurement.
{"formula": "W4Mo5Cr", "space_group": "P4/mmm", "property": "orbital make-up of the electronic states", "method": {"name": "r²SCAN, with Löwdin's projections of the states", "program": "our DFT code", "known_error": "In our tests on 61 crystals, our DFT code and VASP agreed within 0.05 eV on a centre and 1 point on a share nine times in ten, but another choice of orbitals often changes a share by 10 to 60% of itself, and typically moves a centre by 0.1 eV, or by 0.3 for an early metal's d and 0.7 for a metal's p."}, "notes": ["Our DFT code projects the states on free atoms' orbitals, made orthogonal by Löwdin's method, and our own script averages over energy, so counts and shares are approximate.", "A shell's centre is the mean energy of the middle 80% of its filled states, over all its element's atoms, and its marks are the means around their 10% and 90% points. Its count includes its share of the bonds, so a formally empty shell has one too.", "Energies are from the Fermi level, and states are counted down to −17 eV. A shell may have gaps between its marks, so its centre is a mean and needn't be a level. Weight in a distant band can pull a mark far out, and the centre too.", "Densities of states are of both spins, and are converged to about 5%, except beside narrow peaks and in dips. Those at the Fermi level are averaged over about 0.1 eV, so beside a steep edge they take in its tail.", "The rest of the states lies in shells that aren't named, such as most elements' outer s, or in no orbital, as between the atoms. Most metals' empty p shells aren't projected on, so their neighbours' counts and shares take in part of that weight.", "These states are calculated without spin–orbit coupling, which would split W 5d.", "The remaining notes are on the crystal's structure and ground state.", "r²SCAN puts the magnetic metals Cr, Fe and Co too low in energy beside many of their compounds, so one that has been made can seem unstable, most of all where that element is among its competing phases."], "values": {"filled_shells": {"W 5d": {"electrons_per_atom": 4.8, "centre_eV": -3.13, "lower_mark_eV": -5.1, "upper_mark_eV": -1.2}, "Mo 4d": {"electrons_per_atom": 5.2, "centre_eV": -3.05, "lower_mark_eV": -5.1, "upper_mark_eV": -1.2}, "Cr 3d": {"electrons_per_atom": 5.1, "centre_eV": -2.21, "lower_mark_eV": -4.1, "upper_mark_eV": -0.8}}, "states_at_the_fermi_level_per_eV_per_atom": 0.52, "mean_states_per_eV_per_atom_in_ranges_from_the_fermi_level": {"−1.5 to 0 eV": 0.57, "−0.3 to 0 eV": 0.46, "0 to 0.3 eV": 0.54, "0 to 1.5 eV": 0.94}, "shares_at_the_fermi_level_percent": {"Mo 4d": 48, "W 5d": 28, "Cr 3d": 13, "the rest": 12}, "states_at_the_fermi_level_per_eV_per_atom_of_its_element": {"W 5d": 0.37, "Mo 4d": 0.5, "Cr 3d": 0.67}}, "structure": {"cell": {"a": 3.135, "c": 15.633}, "sites": [["W", "2g", 0, 0, 0.1016], ["W", "2g", 0, 0, 0.3047], ["Mo", "1c", 0.5, 0.5, 0], ["Mo", "2h", 0.5, 0.5, 0.2031], ["Mo", "2h", 0.5, 0.5, 0.4058], ["Cr", "1b", 0, 0, 0.5]], "relaxed_in": "r²SCAN", "starting_structure": "a calculated one from the Alexandria database"}, "ground_state": {"method": "r²SCAN", "program": "our DFT code", "energy_above_hull_meV_per_atom": 61, "magnetic_order": "none"}, "notes_on_the_results": {"notes": ["Within 1.5 eV of the Fermi level the density of states, per eV and atom and averaged over about 0.1 eV, is highest (1.26) at +1.30 eV. Within 1.5 eV of the Fermi level it is lowest (0.36) at −0.55 eV."]}, "run_times": {"this_property": ["Our DFT code, r²SCAN single point with density of states (10 atoms, 363 k-points, 2,205-point k-mesh for the density of states): 19 s on 16 vCPUs (AMD EPYC)."]}}